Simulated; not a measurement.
{"property": "hyperfine couplings of a paramagnetic defect, as ESR and ENDOR would see them", "host": "bixbyite In₂O₃", "formula": "In2O3", "defect": "Ge on a site of In next to N on a site of O", "symbol": "Ge_In–N_O", "charge": 3, "spin_S": "1/2", "lies_on": "site 2 of In's 2 kinds (6 O at a mean 2.19 Å in the crystal)", "method": "Every coupling is calculated by DFT, and not measured, in the plane-wave PAW program VASP 6.6.1 (a patched build), with the tensors as in Szász, Hornos, Marsman and Gali (Phys. Rev. B 88, 075202). Each is under its method's name: the screened hybrid HSE06; DD-PBE0, an unscreened hybrid with a share of 1/ε∞ = 0.232 of exact exchange (with ε∞ from r²SCAN in our DFT code); the meta-GGA r²SCAN; or the GGA PBEsol. With less exact exchange a trapped carrier tends to spread further. The cell has 160 sites, on r²SCAN's lattice from our DFT code, with the Γ point alone, a cutoff of 400 eV and the PAW files Ge_d_GW, In_d, N and O. The starting structure and the spin came from an earlier search over sites, shapes and spins, in r²SCAN and HSE06 in our DFT code. HSE06 relaxed it at that spin, aiming at forces under 0.05 eV/Å. Each method was then made self-consistent at that one structure and spin, from HSE06's orbitals. The contact term includes VASP's perturbative term for the core's polarisation at N and O, which VASP finds with a GGA's potential in every method. It leaves out the frozen core's polarisation at Ge and In. The calculation is scalar-relativistic, with no spin–orbit coupling, and so has no g shift and no orbital term. It has no vibrations either. Nuclear spins, moments and abundances are from EasySpin's table, after Stone (IAEA INDC(NDS)-0658 and 0650).", "lab_check": "For nuclei other than transition-metal guests' own, the method passed its check against 73 measured couplings of 45 centres: HSE06's median error in a coupling's size was 7%, with 65 within 30%. DD-PBE0's was 7%, r²SCAN's 10% and PBEsol's 19%. HSE06's median error in 16 measured quadrupole couplings' sizes was 8%, and 58 of 71 centres had the point group of their source's model. Signs weren't checked, and many of the measured values were read from abstracts or from others' tables. Another 8 measured centres have no finished calculation.", "known_error": "In tests in HSE06 on a few centres, the largest coupling of the atom with the most spin changed by up to 7% in a cell twice as large (5 centres, in SiC, AlN, Si₃N₄ and HfO₂), by up to 3% with a higher cutoff and finer grids (9 centres), and by under 1% when relaxed further (10). In the first two of those tests, weaker couplings changed by up to 11% and 6%. All of those were at the Γ point. For five more centres in smaller cells of InGaZnO₄, In₂O₃ and ZnO, three of them at a mean-value point, the higher cutoff and finer grids changed none by over 4%. In narrower gaps the spin reaches further, and the errors are larger: for Se⁺ in Si, in PBEsol, 512 sites on a mesh changed the nearest Si's coupling by about 20%, and a weaker one by over a factor of two. Each PAW file was tested on a few small radicals or free ions, against all-electron X2C in PySCF in the same functional, with the coupling's operator by our own code. Each isotope below has VASP's error in a for the worst test with s-like spin, and for the worst with pure p or d spin, whose a comes from polarisation alone, where there was such a test. Those errors are percentages of the all-electron HSE06 value, and a positive one lies on the side away from zero. With p or d spin, much of r²SCAN's and PBEsol's difference from HSE06 in a is this error in the core's treatment, so b and the atoms' spins compare the functionals more fairly. The field gradients weren't tested in that way. Quadrupole couplings of B, Zn, Ga, Ge and In may be somewhat off. Searching 61 defects again, with three times the random moves, found a lower state at 7 of their 183 stable charges (4%).", "definitions": "Couplings are for H = S·A·I, with the state's whole spin S, and include the sign of the isotope's magnetic moment. The isotropic part a is the contact term. The axial part b is half of the dipolar principal value of largest size, so an axial tensor has a + 2b along its axis and a − b across it. At g = 2, 28.0 MHz splits a line by 1 mT. Vzz is the electric field gradient's principal value of largest size, and η is |Vxx − Vyy|/|Vzz|. In the methods other than HSE06, b and Vzz are from the principal values whose axes lie nearest to HSE06's. An atom's spin is the net spin, in electrons, of all the space that is nearer to it than to any other atom, so a vacancy's is shared among its neighbours. The parts by angular momentum are those within its PAW sphere, which misses much of a diffuse orbital and can take in some of a neighbour's. Places are in Å from the defect's middle. They and the axes are in the Cartesian frame of the primitive cell below. A small v is a vacancy.", "structure_in_HSE06": {"in_words": "One Ge lies 0.48 Å from a 6-fold site of In, with 4 O at 1.84 to 1.93 Å and 1 N at 1.87 Å. One N lies between the sites, with 1 O at 1.35 Å and 1 Ge at 1.87 Å. A 4-fold site of O is empty, 2.48 Å from the Ge and 1.33 Å from the N. Those two atoms are 1.87 Å apart.", "atoms_as_element_x_y_z_spin": ["Ge -1.30 0.33 -0.39 0.00", "N 0.57 0.29 -0.28 0.70", "O 0.94 1.11 -1.28 0.22", "O -1.93 -0.99 0.71 0.00", "O -1.93 1.65 -1.51 0.00", "O -1.60 -0.88 -1.86 0.01", "O -1.62 1.57 1.05 0.02", "In 2.14 0.44 2.13 0.00", "In -0.53 -1.91 2.21 0.00", "In 2.19 -2.27 -0.20 0.00", "O 0.66 -3.16 1.05 0.00", "O 1.08 -1.02 3.30 0.00", "O 3.36 -0.98 1.09 0.00"]}, "spin_on_all_atoms_by_element": {"HSE06": {"Ge": 0.0, "In": 0.02, "N": 0.7, "O": 0.28}, "DD-PBE0": {"Ge": 0.0, "In": 0.02, "N": 0.7, "O": 0.28}, "r²SCAN": {"Ge": -0.01, "In": 0.02, "N": 0.69, "O": 0.29}, "PBEsol": {"Ge": 0.0, "In": 0.03, "N": 0.64, "O": 0.34}}, "isotopes": {"¹⁴N": {"I": "1", "γ/2π_MHz/T": 3.078, "Q_barn": 0.02044, "natural_abundance_percent": 99.632, "tests_on_radicals": {"with s-like spin": {"all_electron_a_in_HSE06_MHz": 127, "VASP's_error_percent": {"HSE06": 2, "r²SCAN": 13, "PBEsol": 5}}, "with pure p spin": {"all_electron_a_in_HSE06_MHz": 26.2, "VASP's_error_percent": {"HSE06": 6, "r²SCAN": 67, "PBEsol": 22}}, "VASP's_error_in_b_in_HSE06_percent": 3}}, "⁷³Ge": {"I": "9/2", "γ/2π_MHz/T": -1.49, "Q_barn": -0.19, "natural_abundance_percent": 7.73, "tests_on_radicals": {"with s-like spin": {"all_electron_a_in_HSE06_MHz": -209, "VASP's_error_percent": {"HSE06": -3, "r²SCAN": -4, "PBEsol": 0}}, "with pure p spin": {"all_electron_a_in_HSE06_MHz": -60.2, "VASP's_error_percent": {"HSE06": -12, "r²SCAN": -18, "PBEsol": 1}}, "VASP's_error_in_b_in_HSE06_percent": -1}}, "¹⁷O": {"I": "5/2", "γ/2π_MHz/T": -5.774, "Q_barn": -0.0256, "natural_abundance_percent": 0.038, "tests_on_radicals": {"with s-like spin": {"all_electron_a_in_HSE06_MHz": -275, "VASP's_error_percent": {"HSE06": 3, "r²SCAN": 15, "PBEsol": 6}}, "with pure p spin": {"all_electron_a_in_HSE06_MHz": -58.8, "VASP's_error_percent": {"HSE06": 5, "r²SCAN": 69, "PBEsol": 19}}, "VASP's_error_in_b_in_HSE06_percent": 2}}, "¹¹⁵In": {"I": "9/2", "γ/2π_MHz/T": 9.386, "Q_barn": 0.77, "natural_abundance_percent": 95.71, "tests_on_radicals": {"with s-like spin": {"all_electron_a_in_HSE06_MHz": 3007, "VASP's_error_percent": {"HSE06": -3, "r²SCAN": 0, "PBEsol": 1}}, "with pure p spin": {"all_electron_a_in_HSE06_MHz": -489, "VASP's_error_percent": {"HSE06": -3, "r²SCAN": 2, "PBEsol": -2}}, "VASP's_error_in_b_in_HSE06_percent": 0}}}, "about_the_shells": "No symmetry was imposed on the runs. The approximate point group has those of the crystal's operations that keep the nearby atoms within 0.07 Å (0.2 Å in a flexible network, if its bonds match), and the main spins and their couplings within 15%, in HSE06 or on a mesh if one was run. Spins and tensors are averaged over it, since the supercell and its k-point often have less symmetry than the defect. Where they split like nuclei by more than that, the group found is too low. A shell is the nuclei of one element that lie about as far from the defect's middle and whose principal values match within about 5% of the largest, by symmetry or by chance. Its values are their mean, and its place, neighbours and axis are those of one of them. Only the defect's own atoms, those with the most spin and the most strongly coupled are given, and none that lies nearly as close to the defect's image in the next cell. The values are for one frozen structure, whose spin can be gathered on fewer atoms than ESR finds. A real centre that hops or tunnels between like distortions shows their average, and one on another of the host's sites may differ.", "approximate_point_group": "C1", "shells": [{"nucleus": "¹⁴N", "count": 1, "role": "the defect's own and the one with the most spin in HSE06", "place_Å": "0.57 0.29 -0.28", "neighbours": "1 O at 1.35 Å and 1 Ge at 1.87 Å", "spin_on_each_atom": {"HSE06": 0.705, "DD-PBE0": 0.701, "r²SCAN": 0.693, "PBEsol": 0.636}, "spin_in_its_sphere_in_HSE06": {"s": 0.019, "p": 0.465}, "isotropic_a_MHz": {"HSE06": 30.6, "DD-PBE0": 29.5, "r²SCAN": 51.7, "PBEsol": 19.3}, "core's_part_of_a_in_HSE06_MHz": -36.6, "axial_b_MHz": {"HSE06": 36.2, "DD-PBE0": 36.1, "r²SCAN": 36.4, "PBEsol": 31.9}, "principal_values_in_HSE06_MHz": [103, -7.12, -4.08], "axis_of_b_in_HSE06": "-0.05 0.78 0.62", "quadrupole_coupling_eQVzz/h_MHz": {"HSE06": -4.07, "DD-PBE0": -4.05, "r²SCAN": -4.04, "PBEsol": -3.55}, "η_in_HSE06": 0.91}, {"nucleus": "⁷³Ge", "count": 1, "role": "the defect's own", "place_Å": "-1.30 0.33 -0.39", "from_the_nearest_atom_with_the_most_spin_Å": 1.87, "neighbours": "4 O at 1.84 to 1.93 Å and 1 N at 1.87 Å", "spin_on_each_atom": {"HSE06": -0.003, "DD-PBE0": -0.003, "r²SCAN": -0.005, "PBEsol": -0.001}, "spin_in_its_sphere_in_HSE06": {"s": -0.006, "p": -0.008, "d": 0.004}, "isotropic_a_MHz": {"HSE06": 20.9, "DD-PBE0": 20.5, "r²SCAN": 21.0, "PBEsol": 18.1}, "axial_b_MHz": {"HSE06": 0.53, "DD-PBE0": 0.52, "r²SCAN": 0.57, "PBEsol": 0.41}, "principal_values_in_HSE06_MHz": [22.0, 20.6, 20.2], "axis_of_b_in_HSE06": "1.00 -0.07 -0.03", "quadrupole_coupling_eQVzz/h_MHz": {"HSE06": -16.9, "DD-PBE0": -16.8, "r²SCAN": -16.2, "PBEsol": -15.4}, "η_in_HSE06": 0.71}, {"nucleus": "¹⁷O", "count": 1, "place_Å": "0.94 1.11 -1.28", "from_the_nearest_atom_with_the_most_spin_Å": 1.35, "neighbours": "1 N at 1.35 Å and 2 In at 2.30 to 2.33 Å", "spin_on_each_atom": {"HSE06": 0.221, "DD-PBE0": 0.222, "r²SCAN": 0.221, "PBEsol": 0.235}, "spin_in_its_sphere_in_HSE06": {"s": 0.004, "p": 0.176}, "isotropic_a_MHz": {"HSE06": -23.3, "DD-PBE0": -22.2, "r²SCAN": -38.2, "PBEsol": -11.8}, "core's_part_of_a_in_HSE06_MHz": 31.9, "axial_b_MHz": {"HSE06": -39.9, "DD-PBE0": -40.0, "r²SCAN": -39.2, "PBEsol": -39.6}, "principal_values_in_HSE06_MHz": [-103, 18.4, 14.9], "axis_of_b_in_HSE06": "-0.07 0.79 0.61", "quadrupole_coupling_eQVzz/h_MHz": {"HSE06": -11.5, "DD-PBE0": -11.4, "r²SCAN": -11.4, "PBEsol": -10.5}, "η_in_HSE06": 0.88}, {"nucleus": "¹¹⁵In", "count": 1, "place_Å": "2.19 0.33 -3.05", "from_the_nearest_atom_with_the_most_spin_Å": 3.21, "neighbours": "6 O at 2.11 to 2.30 Å", "spin_on_each_atom": {"HSE06": 0.008, "DD-PBE0": 0.009, "r²SCAN": 0.009, "PBEsol": 0.011}, "spin_in_its_sphere_in_HSE06": {"s": 0.003, "p": 0.004, "d": 0.004}, "isotropic_a_MHz": {"HSE06": 64.4, "DD-PBE0": 65.5, "r²SCAN": 79.1, "PBEsol": 103}, "axial_b_MHz": {"HSE06": 7.06, "DD-PBE0": 7.18, "r²SCAN": 7.24, "PBEsol": 8.41}, "principal_values_in_HSE06_MHz": [78.5, 57.6, 57.1], "axis_of_b_in_HSE06": "-0.62 0.24 0.74", "quadrupole_coupling_eQVzz/h_MHz": {"HSE06": 177, "DD-PBE0": 176, "r²SCAN": 167, "PBEsol": 171}, "η_in_HSE06": 0.31}, {"nucleus": "¹¹⁵In", "count": 1, "place_Å": "2.21 2.99 -0.73", "from_the_nearest_atom_with_the_most_spin_Å": 3.19, "neighbours": "6 O at 2.11 to 2.33 Å", "spin_on_each_atom": {"HSE06": 0.006, "DD-PBE0": 0.006, "r²SCAN": 0.007, "PBEsol": 0.008}, "spin_in_its_sphere_in_HSE06": {"s": 0.001, "p": 0.004, "d": 0.003}, "isotropic_a_MHz": {"HSE06": 34.8, "DD-PBE0": 35.4, "r²SCAN": 42.9, "PBEsol": 49.0}, "axial_b_MHz": {"HSE06": 5.72, "DD-PBE0": 5.82, "r²SCAN": 5.81, "PBEsol": 6.79}, "principal_values_in_HSE06_MHz": [46.2, 29.3, 28.9], "axis_of_b_in_HSE06": "0.62 0.76 0.20", "quadrupole_coupling_eQVzz/h_MHz": {"HSE06": 234, "DD-PBE0": 234, "r²SCAN": 223, "PBEsol": 225}, "η_in_HSE06": 0.26}, {"nucleus": "¹¹⁵In", "count": 1, "place_Å": "2.19 -2.27 -0.20", "from_the_nearest_atom_with_the_most_spin_Å": 3.03, "neighbours": "5 O at 2.09 to 2.17 Å", "spin_on_each_atom": {"HSE06": 0.004, "DD-PBE0": 0.004, "r²SCAN": 0.004, "PBEsol": 0.006}, "spin_in_its_sphere_in_HSE06": {"s": -0.001, "d": 0.001}, "isotropic_a_MHz": {"HSE06": -18.0, "DD-PBE0": -17.7, "r²SCAN": -20.7, "PBEsol": -10.4}, "axial_b_MHz": {"HSE06": 1.81, "DD-PBE0": 1.84, "r²SCAN": 1.7, "PBEsol": 2.23}, "principal_values_in_HSE06_MHz": [-20.1, -19.4, -14.3], "axis_of_b_in_HSE06": "-0.68 0.74 0.03", "quadrupole_coupling_eQVzz/h_MHz": {"HSE06": 327, "DD-PBE0": 326, "r²SCAN": 310, "PBEsol": 311}, "η_in_HSE06": 0.17}, {"nucleus": "¹¹⁵In", "count": 1, "place_Å": "2.14 0.44 2.13", "from_the_nearest_atom_with_the_most_spin_Å": 2.88, "neighbours": "5 O at 2.12 to 2.15 Å", "spin_on_each_atom": {"HSE06": 0.002, "DD-PBE0": 0.002, "r²SCAN": 0.001, "PBEsol": 0.003}, "spin_in_its_sphere_in_HSE06": {"s": -0.001, "d": 0.001}, "isotropic_a_MHz": {"HSE06": -17.9, "DD-PBE0": -17.5, "r²SCAN": -21.2, "PBEsol": -10.6}, "axial_b_MHz": {"HSE06": 1.27, "DD-PBE0": 1.29, "r²SCAN": 1.0, "PBEsol": 1.53}, "principal_values_in_HSE06_MHz": [-19.4, -18.9, -15.3], "axis_of_b_in_HSE06": "0.62 0.01 0.78", "quadrupole_coupling_eQVzz/h_MHz": {"HSE06": 239, "DD-PBE0": 238, "r²SCAN": 224, "PBEsol": 223}, "η_in_HSE06": 0.37}, {"nucleus": "¹⁷O", "count": 1, "place_Å": "-1.62 1.57 1.05", "from_the_nearest_atom_with_the_most_spin_Å": 2.87, "neighbours": "1 Ge at 1.93 Å and 3 In at 2.19 to 2.28 Å", "spin_on_each_atom": {"HSE06": 0.017, "DD-PBE0": 0.017, "r²SCAN": 0.02, "PBEsol": 0.022}, "spin_in_its_sphere_in_HSE06": {"s": 0.001, "p": 0.014}, "isotropic_a_MHz": {"HSE06": -6.29, "DD-PBE0": -6.24, "r²SCAN": -7.3, "PBEsol": -6.32}, "core's_part_of_a_in_HSE06_MHz": 2.33, "axial_b_MHz": {"HSE06": -3.12, "DD-PBE0": -3.14, "r²SCAN": -3.62, "PBEsol": -3.69}, "principal_values_in_HSE06_MHz": [-12.5, -3.22, -3.11], "axis_of_b_in_HSE06": "0.86 -0.37 -0.35", "quadrupole_coupling_eQVzz/h_MHz": {"HSE06": -3.45, "DD-PBE0": -3.44, "r²SCAN": -3.4, "PBEsol": -3.17}, "η_in_HSE06": 0.56}], "agreement_between_methods": {"about": "Each is against HSE06. The overlap is 1 − Σ|s − s′|/Σ(|s| + |s′|) over all atoms, and is 1 where their spins are the same. The counts and the mean are over the shells above that have a principal value of 5 MHz or more in HSE06, and the mean is of the changes' sizes, in the principal value whose axis lies nearest to that of HSE06's largest. DD-PBE0 has nearly HSE06's share of exact exchange in this host, so their agreement is little test.", "DD-PBE0": {"overlap_of_the_atoms'_spins": 1.0, "shells_with_the_same_sign_of_a": "8 of 8", "same_strongest_shell": false, "mean_change_in_the_largest_principal_value_percent": 1}, "r²SCAN": {"overlap_of_the_atoms'_spins": 0.98, "shells_with_the_same_sign_of_a": "8 of 8", "same_strongest_shell": true, "mean_change_in_the_largest_principal_value_percent": 15}, "PBEsol": {"overlap_of_the_atoms'_spins": 0.93, "shells_with_the_same_sign_of_a": "8 of 8", "same_strongest_shell": false, "mean_change_in_the_largest_principal_value_percent": 26}}, "host_crystal": {"space_group": "Ia-3", "primitive_cell_Å": ["5.0785 5.0785 5.0785", "5.0785 -5.0785 -5.0785", "-5.0785 5.0785 -5.0785"], "supercell_matrix": [[-1, 1, 0], [-1, -1, -2], [-1, -2, -1]], "nearest_image_Å": 14.4}, "run_times": ["a rough start in PBEsol or PBEsol+U, an HSE06 relaxation, and the couplings in HSE06 and then in the three other methods, in VASP (160 atoms): 8,079 s on 32 vCPUs (AMD EPYC)."]}